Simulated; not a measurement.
{"material": "amorphous Ge₃₅As₃₁Te₃₄", "nominal_atomic_percent": {"As": 31.0, "Ge": 35.0, "Te": 34.0}, "how_its_cells_were_made": "A learned potential (a NEP) cooled 6 melts of about 100 atoms (starting temperature 1200 K) at 0.7 K/ps, under 0.3 GPa, and another, PET-MAD, annealed them. VASP, in r²SCAN+rVV10 without spin, then relaxed each glass's atoms and volume at 0 K. The melts were cooled under a load, which was chosen to bring six trial glasses near their measured densities. So fast a quench leaves more disorder than a real glass has, and the composition may really crystallise or unmix.", "cell": "Number 4 of 6. One cell's values scatter about the glass's.", "atoms_in_the_cell": {"As": 32, "Ge": 36, "Te": 35}, "structure": {"method": "A learned potential's quench, last relaxed in r²SCAN+rVV10 by our DFT code.", "cubic_cell_side_angstrom": 14.372, "positions_angstrom": {"As": [[8.68, 7.02, 7.97], [5.89, 1.51, 9.77], [13.41, 14.37, 11.72], [3.93, 12.9, 8.7], [3.2, 9.18, 8.02], [1.89, 7.72, 12.96], [2.66, 4.07, 0.99], [4.16, 7.9, 4.07], [0.58, 9.67, 5.05], [6.02, 1.15, 3.95], [9.86, 2.85, 3.51], [11.07, 13.12, 9.21], [7.22, 8.04, 2.54], [6.23, 13.87, 5.82], [0.69, 2.78, 1.77], [12.0, 12.38, 11.37], [1.14, 0.46, 1.01], [8.58, 0.17, 6.4], [4.97, 6.3, 14.36], [8.28, 2.53, 7.2], [10.13, 5.39, 9.07], [4.02, 11.21, 6.86], [0.97, 3.51, 4.11], [10.24, 1.12, 9.23], [12.9, 14.25, 7.97], [2.51, 7.32, 2.32], [7.06, 7.7, 0.07], [13.88, 5.67, 10.53], [13.41, 8.76, 1.37], [1.29, 13.26, 11.94], [3.61, 8.39, 0.33], [12.95, 7.0, 4.28]], "Ge": [[1.08, 9.3, 2.64], [10.29, 13.19, 13.23], [5.23, 6.15, 11.89], [5.85, 8.18, 10.55], [7.62, 12.09, 1.44], [0.8, 1.47, 5.66], [12.28, 6.65, 8.99], [1.68, 13.45, 9.48], [8.11, 4.35, 2.56], [9.25, 6.09, 5.79], [13.35, 0.21, 14.19], [6.44, 2.98, 5.59], [9.21, 6.12, 11.23], [13.44, 3.19, 10.18], [8.93, 6.13, 0.8], [9.98, 3.7, 5.81], [6.0, 13.89, 13.07], [6.98, 10.39, 3.13], [0.24, 13.28, 2.84], [9.53, 9.44, 8.34], [13.07, 3.88, 0.59], [10.41, 9.89, 5.98], [14.23, 10.58, 14.29], [5.07, 0.53, 7.7], [2.42, 8.22, 5.86], [3.99, 1.96, 1.23], [10.64, 7.82, 4.6], [11.47, 13.99, 5.9], [5.26, 12.54, 10.91], [8.47, 0.87, 4.0], [1.83, 11.75, 5.84], [1.68, 6.6, 9.6], [2.08, 1.25, 11.83], [8.05, 0.47, 10.21], [5.97, 3.96, 9.04], [13.14, 6.06, 6.65]], "Te": [[12.42, 3.51, 6.89], [4.4, 10.5, 3.6], [6.84, 5.51, 4.68], [0.47, 9.72, 11.95], [14.3, 6.73, 0.01], [8.26, 0.99, 12.78], [13.04, 0.91, 4.09], [0.08, 12.06, 7.89], [3.48, 4.1, 3.55], [3.54, 4.65, 10.48], [10.77, 5.84, 13.29], [2.05, 11.3, 1.16], [7.61, 12.31, 9.68], [7.23, 4.43, 11.72], [10.97, 2.56, 11.3], [4.43, 10.09, 11.53], [12.0, 4.97, 2.97], [8.57, 11.09, 13.63], [2.46, 13.9, 4.42], [11.47, 1.75, 0.71], [8.38, 8.6, 11.1], [5.49, 7.86, 7.95], [9.83, 8.36, 2.12], [0.47, 3.17, 12.62], [4.46, 1.76, 12.87], [1.46, 5.85, 6.86], [12.18, 11.56, 4.99], [6.61, 2.96, 0.99], [12.33, 12.23, 0.63], [4.1, 2.88, 6.86], [1.76, 1.68, 9.21], [9.55, 13.42, 2.5], [11.9, 9.13, 9.5], [7.89, 10.58, 5.53], [5.39, 13.35, 1.23]]}}, "density": {"method": "The volume that VASP's r²SCAN+rVV10 gave after the learned potential's quench.", "known_error": "It was about 4% under the measured density in 32 chalcogenide glasses and films.", "g_per_cm3": 5.3}, "thermal_conductivity": {"method": "Calculated by the harmonic theory of Allen and Feldman, in r²SCAN+rVV10 without spin, by our plane-wave PAW DFT code. That relaxed the cell's atoms again at its volume, to 0.003 eV/Å, and found its force constants by perturbation theory, at 300 eV and Γ. They were interpolated to 4×4×4 wavevectors. The long-ranged forces of the Born charges are left out in this cell, where the filled and empty levels at that k-point, which may be a defect's, lie within 0.5 eV, and the levels there are smeared by 0.05 eV. A mode's diffusivity sums its couplings to the others by the heat flux, and we gave that sum's delta function a Gaussian's standard deviation of 0.39 meV, which is four spacings of the lower half of the modes. The modes have Bose–Einstein statistics, and the structure is frozen at every temperature. Anharmonicity, the long free paths of sound waves, any electrons' heat and a film's interfaces are left out.", "known_error": "It usually reads low, and it failed its check on changes. For about 35 chalcogenide glasses and films at room temperature, it gave a median of about 0.75 of the measured value, and 0.6 to 1.15 for eight in ten. Most bulk selenides read about 0.7, as did Ge₂Sb₂Te₅, the best-measured film, while one laboratory's films and two Te-rich glasses mostly read high. It followed the changes among bulk Ge–Ga–Se glasses, but among like tellurides it did worse than assuming none. Other temperatures are unchecked, and many such glasses soften or crystallise below 600 K.", "at_300_k_w_per_m_k": 0.161, "along_x_y_and_z_at_300_k_w_per_m_k": [0.171, 0.14, 0.173], "by_temperature_w_per_m_k": {"100 K": 0.148, "150 K": 0.156, "200 K": 0.159, "250 K": 0.16, "300 K": 0.161, "400 K": 0.162, "500 K": 0.163, "600 K": 0.163}}, "run_times": ["r²SCAN+rVV10 relaxation, perturbation theory and Allen–Feldman sums in our DFT code (103 atoms): 986 s on 16 vCPUs (AMD EPYC)."]}